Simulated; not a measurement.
{"formula": "KSbH2Br8", "space_group": "P-1", "property": "refractive index and optical absorption", "method": {"name": "r²SCAN+rVV10 by independent particles, moved to HSE06's gap, without excitons, local fields, phonons or spin–orbit coupling", "program": "dft", "known_error": "In our tests on 54 crystals with direct gaps over 1.2 eV, it missed the refractive index measured below the gap by 3% on average, while Abbe numbers were about a quarter too high, and absorption near the edge was often only half the measured."}, "notes": ["Local fields would lower the index and the absorption most for light polarised perpendicular to its chains. If p, d or f levels of Sb form a band edge, spin–orbit coupling mixes them, which can brighten a weak or forbidden transition, though not one that parity forbids, and can shrink the spread between polarisations.", "The onsets share the error of HSE06's gap. In our tests on 31 oxides and halides of Zn, Cd, Ga, In, Ge, Sn or Sb, HSE06's gap was nearly always narrower than the measured one, by 0.55 eV on average.", "The remaining notes are on the crystal's structure and ground state.", "The gap of a halide in r²SCAN+rVV10 is typically 25 to 35% too narrow, by our tests."], "caution": "Some of these results are doubtful; see the notes after them.", "structure": {"cell": {"a": 6.719, "b": 6.806, "c": 8.98, "alpha": 116.05, "beta": 94.42, "gamma": 98.92}, "sites": [["K", "1a", 0, 0, 0], ["Sb", "1b", 0, 0, 0.5], ["H", "2i", 0.4573, 0.5142, 0.7789], ["Br", "2i", 0.0429, 0.6902, 0.2113], ["Br", "2i", 0.1786, 0.8091, 0.6469], ["Br", "2i", 0.3486, 0.2282, 0.5078], ["Br", "2i", 0.513, 0.7219, 0.9342]], "relaxed_in": "r²SCAN+rVV10", "starting_structure": "a calculated one from the Alexandria database"}, "values": {"refractive_index_at_long_wavelengths": 1.97, "electronic_permittivity": 3.9, "refractive_index_at_589_nm": 2.28, "refractive_index_at_589_nm_by_polarisation": {"at 29° from b": 2.15, "at 22° from a": 2.33, "nearly perpendicular to the ab plane": 2.38}, "birefringence_at_long_wavelengths": 0.116, "birefringence_at_589_nm": 0.23, "abbe_number": null, "onset_of_direct_absorption_at_1_per_μm_eV": 1.99, "onset_above_band_gap_eV": 0.07, "onset_of_direct_absorption_at_10_per_μm_eV": 2.4, "direct_absorption_at_589_nm_per_μm": 3.4, "efficiency_of_an_ideal_solar_cell_0.5_μm_thick_by_direct_absorption_percent": 21.7}, "ground_state": {"method": "r²SCAN+rVV10", "program": "dft", "energy_above_hull_meV_per_atom": 19, "magnetic_order": "none"}, "notes_on_the_results": {"notes": ["Every transition is moved up by 0.69 eV, which makes the least direct gap 1.98 eV, as in HSE06. The band gap in HSE06 is 1.92 eV, and without phonons nothing is absorbed between the two.", "The transition across r²SCAN+rVV10's least direct gap, at Γ, is weak: its Kane energy 2|p|²/m is 0.54 eV, as a mean over polarisations. No transition at that point up to 3.0 eV higher has a mean Kane energy of 1 eV.", "Some polarisation reaches 1 per μm at 1.98 eV, and at 2.17 eV all of them do, a spread of 0.19 eV. The first polarisation lies at 44° from a and the last at 45° from b, 90° apart.", "Up to 9 eV, the mean ε₂, smoothed by 0.1 eV, has peaks of 2.2 at 2.5 eV, 5.5 at 6.3 eV and 4.4 at 7.1 eV.", "Light of 589 nm lies above the direct gap, so the index there is the real part of a complex one, which we haven't tested and which can change fast with the wavelength. The mean index doesn't rise from 656 nm to 486, where it is 2.18 and 2.09, so it has no Abbe number.", "Sunlight (AM1.5G) offers 16.6 mA/cm² above the band gap of 1.92 eV, of which a film 500 nm thick on a mirror, with no reflection at its front, absorbs 14.6 by direct transitions. With only the radiative loss of a perfect absorber with that gap, a film's efficiency would be 21.7%.", "Spin–orbit coupling, which is left out, narrows the least direct gap by 0.07 eV, and may move the onsets by as much.", "The remaining notes are on the crystal's structure and ground state.", "The crystal's relaxation moved far from the starting structure."]}, "run_times": {"this_property": ["HSE06 single point with band energies (12 atoms, 45 k-points, bands at 8 k-points): 25 s on 32 vCPUs (Intel Xeon).", "r²SCAN+rVV10 single point with independent-particle optics (12 atoms, 48 k-points, 24-point k-mesh for the optics, 105 bands, k·p interpolation between the k-points): 22 s on 16 vCPUs (Intel Xeon).", "r²SCAN+rVV10 single point with independent-particle optics (12 atoms, 48 k-points, 1 k-point for the optics, 20 empty bands): 19 s on 16 vCPUs (Intel Xeon).", "Together these used 24 vCPU-minutes."]}}